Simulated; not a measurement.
{"series": "Guests making the same hops into vacancies of amorphous Ti₄₇N₃₃O₂₀, in which only the guest changes", "guest": "Hf", "host": "amorphous Ti₄₇N₃₃O₂₀", "what": "One Hf atom on a site of Ti, hopping into a vacancy of that site's element beside it. A real glass needn't diffuse by vacancies, which can close up, above all when it's warm.", "method": "Plane-wave PAW DFT in our DFT code, in neutral cells at the host's own lattice, with a Gaussian smearing of 0.1 eV and no vibrational terms. r²SCAN relaxed the atoms to about 0.025 eV/Å, and ran climbing-image elastic bands to 0.06, at the one k-point (¼, ¼, ¼) and without the program's default test that a top has only one unstable direction. Its energies are single points with a search for lower electronic states, on a shifted 2×2×2 mesh, with a smooth cutoff centred on 540 eV, and are extrapolated to no smearing. PBEsol and RPBE have the same structures, scaled to the host's volume in that functional, with no relaxation or search of their own, so a very low barrier can come out negative. They start from r²SCAN's state, or for a foreign guest from V to Ni afresh, with a moment on it.", "search": "The learned potential PET-MAD-S 1.6 tried 24 random vacancies, each with up to three of its nearest like atoms. 20 stayed open at both ends of a hop with a barrier, and each took its easiest such hop. r²SCAN ran 12 of them for the host's own atom, and these are among those that it confirmed. So they aren't a fair sample of all its sites, and probably favour that atom over a guest. A guest starts from that atom's band. The potential also relaxed three bowed paths for it, and r²SCAN ran the lowest that went another way, if that was about as low. Other neighbours' hops, and the vacancy's way back round the guest, weren't tried.", "definitions": "The substitution energy is that of exchanging a host atom for the guest, with both elements as reservoirs. It and the binding count from any lower state to which the host relaxed once its atom was put back (host_settled_by_eV). A vacancy's formation energy is against its own element too. The binding is positive where the guest makes the vacancy cheaper to form. The barrier is the path's top over its start. The activation over the host's own atom is the guest's barrier, less that atom's on the same hop and less the binding. An element's reference is its crystal, relaxed in each functional: hexagonal close-packed Hf; hexagonal close-packed Ti. A rate is (kT/h) exp(−barrier/kT), with that prefactor assumed, for a guest that is already at the start. It ignores the hop back, and so is no rate of diffusion. Neighbours lie within 0.45 Å of the sum of the two covalent radii. Charges and volumes are Bader's, and are null where the program warned of unstable basins at or beside the guest, and for Be, whose charges proved erratic. Moments are Hirshfeld's, and in a host that is otherwise no magnet a small one on the cell alone may be an artefact. atoms_near lists those within 3.6 Å of the guest, by their x, y and z from it in Å. band is at the one k-point, and gives each image's distance of the guest from its start in Å, and its energy in eV. Of the other bands, an unfinished one was usually stopped as too high, so its top is no saddle, and one to no well ends under 0.05 eV below its top. band's_warnings are the program's own codes. estimated_change_at_a_relaxed_volume_eV comes from the pressures and the bulk modulus, and isn't included in any value.", "lab_check": "This sort of host hasn't been checked. In metallic glasses, changes between guests in the main method's mean activation over the host's own atom missed those in measured activation energies of diffusion by 105% of their size.", "known_errors": "Sites differ, and one guest's barriers in one host scatter by a median 60% of their mean. A missed path leaves a barrier too high. Twice as many bowed paths from another seed moved 48 barriers by a mean of 0.000 eV (0.0% of their mean size). Going from the one k-point to the mesh moved 1309 barriers of voids and vacancies by a mean of 0.05 eV (5% of their mean size), and a 3×3×3 mesh then moved 16 voids' barriers by a mean of 0.02 eV (1% of their mean size). VASP's r²SCAN, on the same structures, differed from 23 barriers by a mean of 0.005 eV (0.5% of their mean size). The test of a top's order left 13 voids' barriers unchanged, 12 of them in metallic glasses. Three more, in trial cells of nitrides, gave no comparison, as the repeat found a lower start. No larger cell was tried.", "the_host": {"cells": "3 periodic cells with no surface, chosen from four or five for a low energy and no strong Bragg peak, though so small a cell can be partly ordered or demixed. Learned potentials quenched them from the melt (NEP89, under 1 GPa, at about 400 K/ps; PET-MAD-S 1.6 at about 700 K/ps), with springs to keep hot anions from pairing. The learned PET-MAD-S 1.6 annealed each briefly and kept whichever of 400 or more local disturbances, swaps of unlike atoms among them, lowered it, and r²SCAN relaxed it to about zero stress. Such a glass can still settle further, and a deposited film can be more porous, less pure or crystalline.", "atoms_in_a_cell": {"N": 40, "O": 24, "Ti": 56}, "in_r²SCAN_without_spin": {"density_g_cm3": 4.66, "one_cell's_rough_bulk_modulus_GPa": 180, "states_at_the_Fermi_level_per_eV_and_atom": 0.39, "mean_Bader_charges_e": {"N": -1.72, "O": -1.32, "Ti": 1.79}}}, "over_the_hops": {"on_Ti_sites": {"substitution_energy_eV": {"count": 4, "mean": {"r²SCAN": 0.26, "PBEsol": 0.24, "RPBE": 0.31}, "r²SCAN's_range": [-0.18, 0.65], "r²SCAN's_standard_error": 0.17, "methods'_agreement_beyond_0.05_eV": {"on_each_member's_sign": {"agree": 4, "disagree": 0}, "on_each_pair's_order": {"agree": 6, "disagree": 0}}}, "binding_to_the_vacancy_eV": {"count": 4, "mean": {"r²SCAN": 0.29, "PBEsol": 0.25, "RPBE": 0.24}, "r²SCAN's_range": [0.26, 0.31], "r²SCAN's_standard_error": 0.01, "methods'_agreement_beyond_0.05_eV": {"on_each_member's_sign": {"agree": 4, "disagree": 0}, "on_each_pair's_order": {"agree": 0, "disagree": 0, "too_close_to_tell": 6}}}, "barrier_eV": {"count": 4, "mean": {"r²SCAN": 0.92, "PBEsol": 1.02, "RPBE": 0.93}, "r²SCAN's_range": [0.72, 1.16], "r²SCAN's_standard_error": 0.11, "methods'_agreement_beyond_0.05_eV": {"on_each_member's_sign": {"agree": 4, "disagree": 0}, "on_each_pair's_order": {"agree": 4, "disagree": 0, "too_close_to_tell": 2}}}, "activation_over_the_host's_own_atom_eV": {"count": 4, "mean": {"r²SCAN": -0.29, "PBEsol": -0.28, "RPBE": -0.26}, "r²SCAN's_range": [-0.46, -0.19], "r²SCAN's_standard_error": 0.06, "methods'_agreement_beyond_0.05_eV": {"on_each_member's_sign": {"agree": 4, "disagree": 0}, "on_each_pair's_order": {"agree": 5, "disagree": 0, "too_close_to_tell": 1}}}}}, "hops": [{"hop": 1, "cell": 1, "between_sites_of": "Ti", "barrier_eV": {"r²SCAN": 1.16, "PBEsol": 1.34, "RPBE": 1.09}, "end_over_start_eV": {"r²SCAN": 0.51, "PBEsol": 0.77, "RPBE": 0.58}, "substitution_energy_eV": {"r²SCAN": -0.18, "PBEsol": -0.19, "RPBE": -0.05}, "binding_to_the_vacancy_eV": {"r²SCAN": 0.26, "PBEsol": 0.19, "RPBE": 0.23}, "activation_over_the_host's_own_atom_eV": {"r²SCAN": -0.25, "PBEsol": -0.22, "RPBE": -0.29}, "barrier_of_the_host's_own_atom_eV": {"r²SCAN": 1.15, "PBEsol": 1.36, "RPBE": 1.15}, "vacancy's_formation_energy_with_no_guest_eV": {"r²SCAN": 2.46, "PBEsol": 2.42, "RPBE": 1.74}, "log10_of_the_hop's_rate_per_s": {"100 °C": {"r²SCAN": -2.8, "PBEsol": -5.2, "RPBE": -1.8, "spread": 3.4}, "400 °C": {"r²SCAN": 4.5, "PBEsol": 3.1, "RPBE": 5.0, "spread": 1.9}}, "in_r²SCAN": {"with_no_vacancy": {"distance_from_the_site_Å": 0.2, "neighbours": {"N": {"count": 4, "shortest_Å": 2.1, "mean_Å": 2.35}, "O": {"count": 2, "shortest_Å": 2.06, "mean_Å": 2.11}, "Ti": {"count": 11, "shortest_Å": 2.94, "mean_Å": 3.24}}, "charge_e": 2.18, "volume_Å³": 11.7, "moment_μB": 0.0, "cell's_moment_μB": 1.4}, "at_the_start": {"neighbours": {"N": {"count": 4, "shortest_Å": 2.14, "mean_Å": 2.36}, "O": {"count": 2, "shortest_Å": 2.04, "mean_Å": 2.06}, "Ti": {"count": 11, "shortest_Å": 2.86, "mean_Å": 3.3}}, "charge_e": 2.34, "volume_Å³": 11.3, "moment_μB": 0.0, "cell's_moment_μB": 0.4, "atoms_near": "O 1.43 -1.27 0.71; O -0.09 1.97 -0.65; N 0.61 -0.37 -2.02; N -1.94 0.13 0.96; N -0.67 -2.09 -0.56; N 0.77 1.22 2.47; Ti -0.75 1.34 -2.42; O 2.35 1.60 0.42; Ti 1.34 -2.32 -1.30; Ti 0.23 -2.78 1.36; Ti -2.51 -1.95 0.19; Ti -1.20 -1.61 -2.55; Ti -1.67 -1.11 2.64; Ti 1.15 2.90 1.15; Ti -1.28 1.67 2.61; Ti -3.27 0.47 -1.11"}, "at_the_top": {"neighbours": {"N": {"count": 1, "shortest_Å": 2.04, "mean_Å": 2.04}, "O": {"count": 5, "shortest_Å": 1.99, "mean_Å": 2.29}, "Ti": {"count": 9, "shortest_Å": 2.88, "mean_Å": 3.41}}, "charge_e": 2.43, "volume_Å³": 12.2, "moment_μB": 0.0, "cell's_moment_μB": 0.6, "atoms_near": "O -1.64 1.09 0.31; N -1.15 -1.39 -0.97; O 0.75 0.91 1.69; O 2.06 -0.59 -0.24; O -0.12 -1.99 1.53; O 0.56 2.31 -1.38; Ti -2.58 0.29 -1.24; Ti 2.78 0.62 1.40; Ti -0.45 -3.17 -0.27; Ti -0.74 -1.32 -2.94; O 2.35 -1.13 2.24; Ti -0.41 2.15 2.67; N 2.83 2.14 0.15; Ti -0.49 1.92 -2.96; Ti 2.80 -1.09 -1.94"}, "moving_most_across_the_top": "the guest", "at_the_end": {"neighbours": {"N": {"count": 1, "shortest_Å": 2.12, "mean_Å": 2.12}, "O": {"count": 4, "shortest_Å": 2.02, "mean_Å": 2.1}, "Ti": {"count": 8, "shortest_Å": 2.86, "mean_Å": 3.27}}, "charge_e": 2.36, "volume_Å³": 12.0, "moment_μB": 0.0, "cell's_moment_μB": 0.8}, "jump_Å": 2.83, "neighbours_left_behind": 12, "other_atoms_that_moved_over_1_Å": [], "band": [[0.0, 0.0], [0.3, 0.19], [1.0, 0.95], [1.5, 0.86], [1.9, 0.81], [2.3, 1.15], [2.6, 0.71], [2.8, 0.5]], "moved_with_spin": false, "rise_in_the_cell's_pressure_from_start_to_top_GPa": 0.4, "estimated_change_at_a_relaxed_volume_eV": {"barrier": -0.01}}}, {"hop": 2, "cell": 1, "between_sites_of": "Ti", "barrier_eV": {"r²SCAN": 0.73, "PBEsol": 0.8, "RPBE": 0.77}, "end_over_start_eV": {"r²SCAN": -1.22, "PBEsol": -1.04, "RPBE": -0.98}, "substitution_energy_eV": {"r²SCAN": 0.2, "PBEsol": 0.13, "RPBE": 0.22}, "binding_to_the_vacancy_eV": {"r²SCAN": 0.29, "PBEsol": 0.27, "RPBE": 0.27}, "activation_over_the_host's_own_atom_eV": {"r²SCAN": -0.27, "PBEsol": -0.27, "RPBE": -0.25}, "barrier_of_the_host's_own_atom_eV": {"r²SCAN": 0.71, "PBEsol": 0.8, "RPBE": 0.75}, "vacancy's_formation_energy_with_no_guest_eV": {"r²SCAN": 2.74, "PBEsol": 3.13, "RPBE": 2.19}, "log10_of_the_hop's_rate_per_s": {"100 °C": {"r²SCAN": 3.0, "PBEsol": 2.0, "RPBE": 2.5, "spread": 1.0}, "400 °C": {"r²SCAN": 7.7, "PBEsol": 7.1, "RPBE": 7.4, "spread": 0.6}}, "in_r²SCAN": {"with_no_vacancy": {"distance_from_the_site_Å": 0.1, "neighbours": {"N": {"count": 7, "shortest_Å": 2.19, "mean_Å": 2.31}, "Ti": {"count": 12, "shortest_Å": 2.64, "mean_Å": 3.07}}, "charge_e": 1.97, "volume_Å³": 11.1, "moment_μB": 0.0, "cell's_moment_μB": 1.3}, "at_the_start": {"neighbours": {"N": {"count": 6, "shortest_Å": 2.11, "mean_Å": 2.24}, "Ti": {"count": 11, "shortest_Å": 2.86, "mean_Å": 3.14}}, "charge_e": 2.17, "volume_Å³": 11.0, "moment_μB": 0.0, "cell's_moment_μB": 1.2, "atoms_near": "N -0.10 -1.91 -0.90; N 1.78 0.26 -1.20; N -1.75 0.22 -1.27; N -0.15 2.27 0.17; N -1.49 0.09 1.76; N 1.74 0.31 1.67; Ti 0.16 0.05 2.86; Ti -2.21 -1.63 -0.87; Ti -1.48 2.09 -1.36; Ti 1.44 2.21 -1.30; N 0.20 -1.99 2.16; Ti 1.98 -1.95 -1.03; Ti -1.58 2.07 1.79; Ti 3.20 0.25 0.17; Ti 2.11 -1.98 1.74; Ti -0.13 -3.35 0.55; Ti 1.41 2.64 1.63; Ti -1.84 -1.77 2.31"}, "at_the_top": {"neighbours": {"N": {"count": 4, "shortest_Å": 2.07, "mean_Å": 2.13}, "O": {"count": 1, "shortest_Å": 2.14, "mean_Å": 2.14}, "Ti": {"count": 9, "shortest_Å": 2.73, "mean_Å": 3.27}}, "charge_e": 2.34, "volume_Å³": 11.4, "moment_μB": 0.0, "cell's_moment_μB": 1.2, "atoms_near": "N 2.03 -0.35 -0.17; N -2.02 0.03 -0.51; N -0.16 -2.06 0.37; O 0.17 1.63 -1.37; N -0.26 1.93 1.17; Ti -1.60 2.11 -0.65; Ti -2.25 -1.78 0.38; Ti 1.37 2.65 0.05; N 0.18 -1.64 -2.50; Ti 1.93 -2.29 0.23; N -1.74 -0.24 2.80; N 1.78 0.02 2.84; Ti 3.17 -0.05 1.27; Ti -0.30 -3.14 -1.33"}, "moving_most_across_the_top": "the guest", "at_the_end": {"neighbours": {"N": {"count": 4, "shortest_Å": 2.03, "mean_Å": 2.08}, "O": {"count": 1, "shortest_Å": 2.1, "mean_Å": 2.1}, "Ti": {"count": 7, "shortest_Å": 2.88, "mean_Å": 3.07}}, "charge_e": 2.28, "volume_Å³": 11.6, "moment_μB": 0.0, "cell's_moment_μB": 0.3}, "jump_Å": 2.24, "neighbours_left_behind": 10, "other_atoms_that_moved_over_1_Å": [], "band": [[0.0, 0.0], [0.0, 0.12], [0.1, 0.26], [0.3, 0.29], [0.8, 0.52], [1.2], [1.9, -0.43], [2.1, -1.1], [2.2, -1.25]], "moved_with_spin": false, "rise_in_the_cell's_pressure_from_start_to_top_GPa": -0.3, "estimated_change_at_a_relaxed_volume_eV": {"barrier": 0.01}}}, {"hop": 3, "cell": 2, "between_sites_of": "Ti", "barrier_eV": {"r²SCAN": 0.72, "PBEsol": 0.7, "RPBE": 0.72}, "end_over_start_eV": {"r²SCAN": 0.07, "PBEsol": 0.24, "RPBE": 0.14}, "substitution_energy_eV": {"r²SCAN": 0.39, "PBEsol": 0.37, "RPBE": 0.4}, "binding_to_the_vacancy_eV": {"r²SCAN": 0.3, "PBEsol": 0.26, "RPBE": 0.23}, "activation_over_the_host's_own_atom_eV": {"r²SCAN": -0.46, "PBEsol": -0.48, "RPBE": -0.34}, "barrier_of_the_host's_own_atom_eV": {"r²SCAN": 0.88, "PBEsol": 0.92, "RPBE": 0.84}, "vacancy's_formation_energy_with_no_guest_eV": {"r²SCAN": 2.26, "PBEsol": 2.71, "RPBE": 1.71}, "log10_of_the_hop's_rate_per_s": {"100 °C": {"r²SCAN": 3.1, "PBEsol": 3.4, "RPBE": 3.1, "spread": 0.3}, "400 °C": {"r²SCAN": 7.7, "PBEsol": 7.9, "RPBE": 7.7, "spread": 0.2}}, "in_r²SCAN": {"with_no_vacancy": {"distance_from_the_site_Å": 0.1, "neighbours": {"N": {"count": 5, "shortest_Å": 2.13, "mean_Å": 2.24}, "O": {"count": 1, "shortest_Å": 2.07, "mean_Å": 2.07}, "Ti": {"count": 11, "shortest_Å": 2.85, "mean_Å": 3.11}}, "charge_e": 2.05, "volume_Å³": 11.3, "moment_μB": 0.0}, "at_the_start": {"neighbours": {"N": {"count": 5, "shortest_Å": 2.1, "mean_Å": 2.27}, "O": {"count": 1, "shortest_Å": 2.09, "mean_Å": 2.09}, "Ti": {"count": 10, "shortest_Å": 2.86, "mean_Å": 3.17}}, "charge_e": 2.13, "volume_Å³": 11.9, "moment_μB": 0.0, "cell's_moment_μB": 0.4, "atoms_near": "O -0.86 -1.81 -0.58; N 1.07 1.32 -1.23; N -0.14 -0.72 1.99; N 2.02 -0.75 0.11; N -2.10 0.65 0.46; N -1.63 0.14 -2.21; Ti 2.02 -0.49 -1.96; Ti -1.63 0.52 2.31; Ti 1.55 -1.78 1.71; Ti -2.76 -1.04 -0.46; Ti -0.26 1.48 -2.69; Ti -0.52 -1.47 -2.70; Ti 0.24 3.26 -0.47; Ti -2.66 1.64 -1.26; Ti -1.07 -2.81 1.81"}, "at_the_top": {"neighbours": {"N": {"count": 5, "shortest_Å": 2.08, "mean_Å": 2.27}, "O": {"count": 1, "shortest_Å": 2.69, "mean_Å": 2.69}, "Ti": {"count": 10, "shortest_Å": 2.76, "mean_Å": 3.2}}, "charge_e": 2.03, "volume_Å³": 12.5, "moment_μB": 0.0, "cell's_moment_μB": 0.5, "atoms_near": "N 0.75 0.82 -1.76; N -0.53 -1.33 1.54; N 1.70 -1.25 -0.32; N -2.28 0.18 -0.07; O -1.05 -2.18 -1.17; Ti -2.05 -0.08 1.85; N 1.36 1.21 2.09; Ti 1.20 -2.35 1.20; Ti -0.03 2.76 -1.04; Ti 1.75 -0.85 -2.31; Ti -0.41 2.43 1.93; Ti 0.59 -0.32 3.08; Ti -2.82 -1.50 -0.99; Ti -0.56 0.99 -3.18; N -2.00 -0.34 -2.85; O 1.87 2.98 -0.74"}, "moving_most_across_the_top": "the guest", "at_the_end": {"neighbours": {"N": {"count": 4, "shortest_Å": 2.06, "mean_Å": 2.09}, "Ti": {"count": 10, "shortest_Å": 2.81, "mean_Å": 3.17}}, "charge_e": 1.92, "volume_Å³": 13.1, "moment_μB": 0.0}, "jump_Å": 1.66, "neighbours_left_behind": 7, "other_atoms_that_moved_over_1_Å": [], "band": [[0.0, 0.0], [0.1, -0.01], [0.2, 0.13], [0.8, 0.7], [1.4, 0.46], [1.6, 0.31], [1.7, 0.08]], "band's_warnings": ["neb_end_point"], "moved_with_spin": false, "rise_in_the_cell's_pressure_from_start_to_top_GPa": -0.67, "estimated_change_at_a_relaxed_volume_eV": {"barrier": 0.02}}}, {"hop": 4, "cell": 3, "between_sites_of": "Ti", "barrier_eV": {"r²SCAN": 1.06, "PBEsol": 1.25, "RPBE": 1.13}, "end_over_start_eV": {"r²SCAN": -0.94, "PBEsol": -0.51}, "substitution_energy_eV": {"r²SCAN": 0.65, "PBEsol": 0.63, "RPBE": 0.69}, "binding_to_the_vacancy_eV": {"r²SCAN": 0.31, "PBEsol": 0.29, "RPBE": 0.24}, "activation_over_the_host's_own_atom_eV": {"r²SCAN": -0.19, "PBEsol": -0.14, "RPBE": -0.16}, "barrier_of_the_host's_own_atom_eV": {"r²SCAN": 0.94, "PBEsol": 1.1, "RPBE": 1.04}, "vacancy's_formation_energy_with_no_guest_eV": {"r²SCAN": 1.98, "PBEsol": 2.32, "RPBE": 1.37}, "log10_of_the_hop's_rate_per_s": {"100 °C": {"r²SCAN": -1.5, "PBEsol": -4.0, "RPBE": -2.3, "spread": 2.5}, "400 °C": {"r²SCAN": 5.2, "PBEsol": 3.8, "RPBE": 4.7, "spread": 1.4}}, "in_r²SCAN": {"with_no_vacancy": {"distance_from_the_site_Å": 0.1, "neighbours": {"N": {"count": 6, "shortest_Å": 2.08, "mean_Å": 2.23}, "Ti": {"count": 11, "shortest_Å": 2.71, "mean_Å": 3.0}}, "charge_e": 1.92, "volume_Å³": 10.9, "moment_μB": 0.0, "cell's_moment_μB": 1.3}, "at_the_start": {"neighbours": {"N": {"count": 6, "shortest_Å": 2.05, "mean_Å": 2.21}, "Ti": {"count": 10, "shortest_Å": 2.74, "mean_Å": 3.03}}, "charge_e": 2.1, "volume_Å³": 10.9, "moment_μB": 0.0, "cell's_moment_μB": 0.9, "atoms_near": "N 1.77 -0.18 -1.01; N 0.01 -2.03 0.46; N -1.82 -0.15 -1.17; N -1.23 0.56 1.82; N 1.26 1.43 1.30; N 0.16 2.14 -1.05; Ti -0.58 2.52 0.92; Ti 2.07 1.85 -0.55; Ti 2.02 -1.99 -0.26; Ti -1.27 -1.54 2.12; Ti -2.87 0.50 0.62; Ti -1.53 1.62 -1.99; Ti -2.03 -2.16 -0.74; Ti 0.49 0.59 3.05; Ti 2.89 0.26 1.59; O -2.36 2.33 -0.07; Ti 1.40 -2.08 2.37; N -2.86 -1.70 1.05"}, "at_the_top": {"neighbours": {"N": {"count": 5, "shortest_Å": 2.04, "mean_Å": 2.21}, "O": {"count": 1, "shortest_Å": 2.68, "mean_Å": 2.68}, "Ti": {"count": 8, "shortest_Å": 2.78, "mean_Å": 3.06}}, "charge_e": 2.29, "volume_Å³": 11.6, "moment_μB": 0.0, "cell's_moment_μB": 1.0, "atoms_near": "N -2.00 -0.09 -0.38; N 2.04 -0.05 0.14; N -0.01 -1.95 0.89; N 0.25 2.18 -0.04; N -0.93 0.46 2.45; O -0.60 0.86 -2.47; Ti -1.63 2.00 -1.04; Ti 2.02 -1.88 0.93; Ti -1.96 -2.18 0.12; Ti 2.19 1.94 0.55; Ti -0.48 2.33 1.92; Ti -2.74 0.44 1.52; Ti -0.87 -1.49 2.75; N 1.47 1.63 2.41; O -1.04 -2.70 -1.55; O -2.29 2.27 0.90; O 1.53 -1.71 -2.45; Ti 3.02 -0.21 -1.60"}, "moving_most_across_the_top": "the guest", "at_the_end": {"neighbours": {"N": {"count": 3, "shortest_Å": 2.04, "mean_Å": 2.16}, "O": {"count": 3, "shortest_Å": 2.11, "mean_Å": 2.14}, "Ti": {"count": 11, "shortest_Å": 2.83, "mean_Å": 3.4}}, "charge_e": 2.5, "volume_Å³": 10.6, "moment_μB": 0.0, "cell's_moment_μB": 1.5}, "jump_Å": 2.25, "neighbours_left_behind": 9, "other_atoms_that_moved_over_1_Å": [], "band": [[0.0, 0.0], [0.1, 0.14], [0.3, 0.29], [0.5, 0.48], [1.0, 1.04], [1.5, 0.24], [1.8, -0.45], [2.1, -0.77], [2.2, -0.94]], "band's_warnings": ["neb_electronic_states"], "moved_with_spin": false, "rise_in_the_cell's_pressure_from_start_to_top_GPa": 0.05, "estimated_change_at_a_relaxed_volume_eV": {"barrier": 0.0}}}], "run_times": ["r²SCAN relaxations and elastic bands in our DFT code, for a hop into a vacancy, 4 runs (119 atoms): 23 to 35 s each on one H200.", "searches for lower electronic states, and single points in r²SCAN, PBEsol and RPBE, in our DFT code, 7 runs (119 to 120 atoms): 40 to 218 s each on one H200.", "a search for paths on the learned potential PET-MAD-S 1.6, 4 runs (119 atoms): 662 to 812 s each on 4 vCPUs (AMD EPYC).", "r²SCAN relaxations and elastic bands in our DFT code, for a hop into a vacancy, 4 runs (119 atoms): 27 to 30 s each on one H100.", "searches for lower electronic states, and single points in r²SCAN, PBEsol and RPBE, in our DFT code, 8 runs (119 to 120 atoms): 46 to 234 s each on one H100.", "r²SCAN relaxations in our DFT code, of a guest on the host's site, 4 runs (120 atoms): 125 to 286 s each on 8 vCPUs (AMD EPYC, Intel Xeon).", "r²SCAN relaxation of an element's crystal in our DFT code, 2 runs (2 atoms): 15 to 45 s each on 8 vCPUs (AMD EPYC).", "PBEsol relaxation of an element's crystal in our DFT code, 2 runs (2 atoms): 12 to 43 s each on 8 vCPUs (AMD EPYC, Intel Xeon).", "RPBE relaxation of an element's crystal in our DFT code, 2 runs (2 atoms): 12 to 94 s each on 8 vCPUs (AMD EPYC, Intel Xeon)."]}